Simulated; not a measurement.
{"formula": "Rb2MoS4", "space_group": "Pnma", "property": "surface energy and band edges", "of": {"face": "(1 0 1)", "termination": "2 S, with Rb at 0.31 Å beneath it as cut"}, "method": {"name": "r²SCAN+rVV10 on a slab, with HSE06 for the band edges that are marked so", "program": "dft", "known_error": "In our tests on ten faces, ionisation energies were on average 0.4 eV off in HSE06 and 0.8 in r²SCAN, and up to 1.1 and 1.7 too low (MgO), and seven faces' affinities 0.3 and 0.4 eV off on average, and up to 0.9 and 1.2; the surface energy is untested."}, "notes": ["The band edges are the crystal's own, and leave out the face's states in the gap.", "The cut parts a slightly buckled plane of atoms, and a face that ends in the whole plane can have very different values.", "The cut breaks 18.4 Rb–S (3.32 to 3.94 Å) bonds per nm², for the two new faces together.", "The slab is bare and stoichiometric. A learned potential (PET-OMat) chose its cut and starting positions, from which r²SCAN+rVV10 relaxed it, with its middle held. A reconstruction may have been missed.", "The remaining notes are on the crystal's structure and ground state.", "The gap in r²SCAN+rVV10 is typically 20 to 30% too narrow, by our tests."], "structure": {"cell": {"a": 9.619, "b": 6.964, "c": 12.34}, "sites": [["Rb", "4c", 0.0413, 0.25, 0.1654], ["Rb", "4c", 0.3404, 0.25, 0.8909], ["Mo", "4c", 0.2513, 0.25, 0.5733], ["S", "4c", 0.2128, 0.25, 0.3988], ["S", "4c", 0.4757, 0.25, 0.6084], ["S", "8d", 0.1544, 0.5032, 0.6446]], "relaxed_in": "r²SCAN+rVV10", "starting_structure": "a measured one from the Crystallography Open Database", "slab": {"atoms": 84, "thickness_A": 22.8, "surface_cell": {"a": 6.96, "b": 15.65, "gamma": 90.0}}}, "values": {"surface_energy_J_per_m2": 0.28, "ionisation_energy_eV": 5.63, "electron_affinity_eV": 3.89, "ionisation_energy_hse06_eV": 5.95, "electron_affinity_hse06_eV": 3.65, "gap_at_face_eV": 1.35, "filled_surface_states_above_valence_top_eV": 0.38, "tensile_surface_stress_averaged_over_directions_N_per_m": 0.1, "outer_atoms_move_out_from_slab_middle_A": {"S": -0.05}}, "ground_state": {"method": "r²SCAN+rVV10", "program": "dft", "energy_above_hull_meV_per_atom": 0, "magnetic_order": "none"}, "notes_on_the_results": {"notes": ["Another cut of this face gives 0.3 J/m²."]}, "run_times": {"this_property": ["The learned potential PET-OMat, first guess at the structure, which DFT may not use (28 atoms): 12 s on 4 vCPUs (AMD EPYC).", "The learned potential PET-OMat, screening and relaxations of candidate slabs, 3 runs (at most 128 atoms): from 97 s (1 face) to 8.0 min (13 faces) on 16 vCPUs, summing to 11 min.", "r²SCAN+rVV10 relaxation in a fixed cell (28 atoms, 6 k-points, cell with vacuum, 6 steps): 2.5 min on 4 vCPUs (Intel Xeon Platinum 8259CL).", "r²SCAN+rVV10 relaxation in a fixed cell, 9 runs (6 k-points, cell with vacuum): from 29 s (56 atoms, 4 steps) to 2.1 min (84 atoms, 6 steps) on 16 vCPUs (AMD EPYC), summing to 8.8 min.", "r²SCAN+rVV10 single point, 4 runs (28 atoms): from 21 s (18 k-points) to 36 s (9 k-points, cell with vacuum) on 4 vCPUs, summing to 1.8 min.", "r²SCAN+rVV10 single point, 14 runs: from 10 s (28 atoms, 24 k-points) to 44 s (84 atoms, 6 k-points, cell with vacuum) on 16 vCPUs (AMD EPYC), summing to 5.8 min.", "r²SCAN+rVV10 single point with band energies, 5 runs (bands at 14 k-points, cell with vacuum): from 54 s (56 atoms, 9 k-points) to 2.2 min (84 atoms, 6 k-points) on 16 vCPUs, summing to 7.8 min.", "r²SCAN+rVV10 single point with band energies, 2 runs (28 atoms, bands at 1 k-point): 20 s (12 k-points) and 23 s (18 k-points) on 4 vCPUs (Intel Xeon).", "HSE06 single point with band energies (28 atoms, 12 k-points, bands at 1 k-point): 43 s on 32 vCPUs (Intel Xeon).", "HSE06 single point, 5 runs (cell with vacuum): from 35 s (28 atoms, 4 k-points) to 1.7 min (56 atoms, 2 k-points) on 16 vCPUs, summing to 6.5 min.", "Together these used 11 vCPU-hours.", "These runs were for 5 cuts of its faces together."]}}